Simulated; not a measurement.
{"formula": "Ba2CoAuN", "space_group": "P4/mmm", "property": "magnetic ground state among collinear orders", "method": {"name": "r²SCAN", "program": "dft", "known_error": "On metals of V to Ni other than oxides and halides in our tests, it told rightly whether a magnet has a net moment or is an antiferromagnet in 82 of 96, made strong magnets' net moments 14% too large on average, and gave moments to 13 of 22 that have no magnetic order. Its competing phases and elements may have used any of our builds. Put on one zero, their energies agreed within 0.13 meV per atom in nine of ten, but about one magnetic run in fifty ended in another state."}, "notes": ["The moments are spins alone, and a site's is that within a sphere whose radius is about 0.4 of its atom's shortest bond.", "The values with spin–orbit coupling rest on a further run, with no atom moved and the spins started along c. All the others leave it out.", "Plain r²SCAN's moments in the antiferromagnetic metals that we tested were about right where the measured ones are large, but 1 to 2 μB too high where those are about 2 μB or less. Plain r²SCAN also gives moments, small or large, to many metals that have no magnetic order."], "caution": "Some of these results are doubtful; see the notes after them.", "structure": {"cell": {"a": 5.769, "c": 3.579}, "sites": [["Ba", "2e", 0, 0.5, 0.5], ["Co", "1a", 0, 0, 0], ["Au", "1c", 0.5, 0.5, 0], ["N", "1b", 0, 0, 0.5]], "relaxed_in": "r²SCAN", "starting_structure": "a calculated one from the Alexandria database"}, "values": {"magnetic_order": "antiferromagnetic", "kind_of_order_is_decided_in_this_method": true, "net_moment_μB_per_formula_unit": 0.0, "site_moments_μB": {"Co": [1.39, -1.39]}, "with_spin_orbit": {"sizes_of_spin_moments_μB": {"Co": 1.4}}, "without_it_on_the_same_k_points": {"sizes_of_spin_moments_μB": {"Co": 1.39}}, "list_of_orders": [{"order": "spins opposed in all of the Co–Co pairs at 3.53 Å and half at 5.75 Å", "energy_meV_per_magnetic_atom": -212}, {"order": "the ground state's order (spins opposed in all of the Co–Co pairs at 3.53 Å and none at 5.75 Å)", "energy_meV_per_magnetic_atom": -202}, {"order": "spins opposed in all of the Co–Co pairs at 3.53 Å and 1/4 at 5.75 Å", "energy_meV_per_magnetic_atom": -197}, {"order": "spins opposed in all of the Co–Co pairs at 3.53 Å and all at 5.75 Å", "energy_meV_per_magnetic_atom": -197}, {"order": "parallel spins (0.2 μB on Co)", "energy_meV_per_magnetic_atom": 0}]}, "ground_state": {"method": "r²SCAN", "program": "dft", "energy_above_hull_meV_per_atom": 35}, "notes_on_the_results": {"notes": ["By their coarse meshes of k-points, the list's energies can be several meV off.", "Spins are opposed in all of the Co–Co pairs at 3.58 Å. The spins form alternating (001) layers, 3.6 Å apart. The pairs that N bridges at over 140° are Co–N–Co at 3.58 Å (180°), all opposed.", "This is the lowest state found from nine collinear starts. The list's distances and energies, per Co, are from rougher runs with fewer k-points, on the structure relaxed from parallel spins. With the two compared states relaxed and with the full k-points, this state lies 219 meV per Co below the state without moments. The order that is lowest in the list ends 4.1 meV per Co above this one. The list leaves out further states, from −2.2 up."]}}